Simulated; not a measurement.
{"formula": "Ni3Si2O5(OH)4", "space_group": "P31m", "property": "magnetic ground state among collinear orders", "method": {"name": "r²SCAN+U+rVV10 (U = 2.4 eV on Ni)", "program": "dft", "known_error": "On oxides and halides with a U in our tests, it told rightly whether a magnet has a net moment or is an antiferromagnet in 158 of 184, missed measured ordered moments by 0.3 μB on average, and gave an order to 10 of 11 that really have none. Its competing phases and elements may have used any of our builds. Put on one zero, their energies agreed within 0.13 meV per atom in nine of ten, but about one magnetic run in fifty ended in another state."}, "notes": ["The moments are spins alone, and a site's is that within a sphere whose radius is about 0.4 of its atom's shortest bond.", "A label such as O1 counts that element's sites, in the structure's order.", "In our tests on oxides of divalent Mn or Ni, the gap in r²SCAN with a U was mostly too narrow, by up to 1.8 eV."], "caution": "Some of these results are doubtful; see the notes after them.", "structure": {"cell": {"a": 5.285, "c": 7.191}, "sites": [["Ni", "3c", 0.3324, 0, 0], ["H", "1a", 0, 0, 0.2855], ["H", "3c", 0.6553, 0, 0.7303], ["Si", "2b", "1/3", "2/3", 0.3819], ["O", "1a", 0, 0, 0.1518], ["O", "2b", "1/3", "2/3", 0.1602], ["O", "3c", 0.5135, 0, 0.4662], ["O", "3c", 0.6657, 0, 0.864]], "relaxed_in": "r²SCAN+U+rVV10 (U = 2.4 eV on Ni)", "starting_structure": "a calculated one from the Materials Project"}, "values": {"magnetic_order": "ferromagnetic", "kind_of_order_is_decided_in_this_method": false, "net_moment_μB_per_formula_unit": 6.0, "magnetisation_T": 0.4, "site_moments_μB": {"Ni": 1.71, "O1": 0.05, "O2": 0.08, "O4": 0.06}, "list_of_orders": [{"order": "spins opposed in none of the Ni–Ni pairs at 3.05 Å and all at 7.19 Å", "energy_meV_per_magnetic_atom": 0.0}, {"order": "parallel spins", "energy_meV_per_magnetic_atom": 0}, {"order": "spins opposed in 1/3 of the Ni–Ni pairs at 3.05 Å and all at 7.19 Å", "energy_meV_per_magnetic_atom": 2.6}, {"order": "spins opposed in 4/9 of the Ni–Ni pairs at 3.05 Å and none at 7.19 Å", "energy_meV_per_magnetic_atom": 3.8}]}, "ground_state": {"method": "r²SCAN+U+rVV10", "program": "dft", "energy_above_hull_meV_per_atom": 0}, "notes_on_the_results": {"notes": ["By their coarse meshes of k-points, the list's energies can be several meV off.", "The magnetic order is undecided, since the lowest states are too close to rank with confidence. One of them has opposed spins and no net moment, and the values are for another.", "This is the lowest state found from ten collinear starts. The list's distances and energies, per Ni, are from rougher runs with fewer k-points, on the structure relaxed from parallel spins. With the full k-points, and relaxed only where that promised a gain, the best other state lies within 0.1 meV per Ni of it. In the rougher runs, an opposed order at +2.6 meV per Ni has a gap in r²SCAN+U+rVV10 that is 0.10 eV wider than parallel spins'. The list leaves out further states, from +4.2 up."]}}